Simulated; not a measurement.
{"formula": "K3PrEr2Se6", "space_group": "C2/m", "property": "Bader charges", "method": {"name": "r²SCAN+rVV10, with Bader's analysis of the density", "program": "our DFT code", "known_error": "In our tests on ten compounds of lanthanides with 4f in the core, our DFT code's charge on the lanthanide was 0.03 to 0.08 e higher than VASP's, and no other element's differed by more."}, "notes": ["A Bader charge is not an oxidation state: in a salt it's usually smaller, and in an alloy it also counts how the atoms share the space.", "Our own script averages the atoms' charges, and gives any maximum of the density on a bond between two like atoms of a non-metal or metalloid to those atoms.", "The remaining notes are on the crystal's structure and ground state.", "Pr and Er are calculated as trivalent, with their 4f electrons held in the core, so those moments and levels are left out. Their PAW files are pslibrary's, regenerated with an added f projector that was set by agreement with VASP.", "The gap in r²SCAN+rVV10 is usually too narrow, but the 4f levels that are left out, above all Pr's and Tb's, can really lie inside a wide gap, and make the real one narrower still."], "structure": {"cell": {"a": 7.28, "b": 12.612, "c": 7.941, "beta": 107.83}, "sites": [["K", "2a", 0, 0, 0], ["K", "4g", 0, 0.3361, 0], ["Pr", "2d", 0, 0.5, 0.5], ["Er", "4h", 0, 0.167, 0.5], ["Se", "4i", 0.2236, 0, 0.7083], ["Se", "8j", 0.2427, 0.3271, 0.7092]], "relaxed_in": "r²SCAN+rVV10", "starting_structure": "a calculated one from the Alexandria database"}, "values": {"mean_charges_e": {"K": 0.8, "Pr": 1.9, "Er": 1.91, "Se": -1.35}, "mean_basin_volumes_Å3": {"K": 21.3, "Pr": 20.5, "Er": 15.8, "Se": 38.5}}, "ground_state": {"method": "r²SCAN+rVV10", "program": "our DFT code", "energy_above_hull_meV_per_atom": 6, "magnetic_order_without_4f_moments": "none"}, "run_times": {"this_property": ["Our DFT code, r²SCAN+rVV10 single point with Bader charges (12 atoms, 108 k-points): 19 s on 16 vCPUs (Intel Xeon)."]}}